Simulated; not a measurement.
{"subject": "Diffusion of one W adatom on Cu(111) with a quarter monolayer of N", "series": ["Adatoms on Cu(111) with a quarter monolayer of N, in which the adatom changes", "W adatoms on Cu(111), with a quarter monolayer of an adsorbate, in which the adsorbate changes"], "substrate": "The cell has Cu₆₄N₄ and one adatom, in 10.07 × 10.07 Å at 60°, and is 22.9 Å high. It was cut from the fcc crystal (a = 3.561 Å in r²SCAN+rVV10), with close-packed rows along x, and its lowest 32 atoms are held. The added element's arrangement is a chosen model, p(2×2) and begun in the fcc hollows, and wasn't compared with others, such as mixed, clustered or misfitted ones. The clean slab was relaxed in each semilocal method, also from one random shake, which found nothing lower by over 0.02 eV. No other reconstruction was tried, whatever the real face does.", "method": {"r²SCAN+rVV10": "Plane-wave PAW in the DFT code, with a cutoff of 510 eV (the middle of a smooth one), 3 × 3 k-points centred on Γ, Gaussian smearing of 0.15 eV extrapolated to zero, and a dipole correction. Spin is collinear, with a free moment. Each site and saddle is converged to 0.03 eV/Å on DFT's own forces, and each saddle's DFT curvature along its path is negative or nearly zero, unless a doubt says otherwise. Forces had an SCF tolerance of 1e-6 eV an atom, which is looser than the default. Each energy had the default, and the program's search for lower electronic states.", "PBEsol": "Converged in the same way at its own lattice constant (+0.1%), with a cutoff of 510 eV. Its points began at r²SCAN+rVV10's, and it had no search of its own for other sites or paths.", "RPBE": "Converged in the same way at its own lattice constant (+3.2%), with a cutoff of 510 eV. r²SCAN+rVV10's points didn't give its barriers, so it had a search of its own, from those paths.", "search": "The learned potential PET-MAD-S v1.6.0, corrected to this case's 87 r²SCAN+rVV10 points, proposed the structures. From 9 unlike places it found 4 sites and traced 16 paths between sites. Exchange with the surface's atoms isn't covered. Every energy here is DFT's, but which sites a saddle joins, and the stability of each point in other directions, rest on that corrected potential.", "left_out": "The energies have no zero-point or thermal part, and no spin–orbit coupling. The cell is neutral, and the surface has no defects but those named."}, "known_errors": ["No measurement on a strained, capped, alloyed or partly covered metal was compared. Against 87 measured barriers on flat faces, mostly of metals, r²SCAN+rVV10's median error is 26% (0.08 eV), more often too high than too low, which misses our mark of 20%. Between cases that share an adatom or a substrate and differ by over 0.1 eV, it has the right order in 169 of 186 pairs, with a mean error of 47% of the mean difference. The measurements have errors too, and those of different laboratories sometimes differ severalfold. On the 67 that all three have, the median errors are 25% in r²SCAN+rVV10, 26% in PBEsol and 19% in RPBE.", "Against 26 measured adsorption energies of metal atoms, nearly all on metals, r²SCAN+rVV10's median error is 26% (0.53 eV; always guessing the measured median gives 15%), and it binds too strongly in 21. That misses our mark of 10%.", "A harder search from other starts, begun on another potential, was made for 24 random cases of this sort. It changed none of 31 barriers by over 0.03 eV, and 2 more had a value in only one of the searches. Rearranged structures are only met by chance, and it met one over 0.1 eV below the usual search's lowest in 1 of those cases. In one its lowest site was 1.6 eV (20%) higher.", "In 15 random cases on flat metals, two more layers with a finer k-mesh and more vacuum changed barriers by a mean of 0.01 eV (2% of their mean size) and at most 0.03 eV, and adsorption energies by a mean of 0.04 eV (1% or less of their mean size) and at most 0.14 eV. In 1 case the larger cell gave no barrier. In one more the two cells' lowest sites were unlike structures, 2.8 eV apart.", "In 11 random cases on flat metals, a wider cell changed barriers by a mean of 0.01 eV (3% of their mean size) and at most 0.07 eV, and adsorption energies by a mean of 0.04 eV (1% of their mean size) and at most 0.11 eV. In one more the two cells' lowest sites were unlike structures, 1.1 eV apart."], "meanings": "An adsorption energy is from the clean slab and the free atom, and is negative where the atom binds. A barrier for hopping is the highest saddle on the lowest route that was found from the adatom's lowest site to a copy of it, less that site's energy. A structure counts as rearranged, and not as a site, if an atom of the slab has left its place, or if the adatom lies over 2 Å below where it would touch the slab from above (by covalent radii). The capping N isn't counted in that height, so a site may lie between the caps or under them. At a site the N may have moved to the next hollow, but not off the slab.", "doubts": ["Some of these results are doubtful; see the notes after them."], "energies_eV": {"adsorption energy": {"r²SCAN+rVV10": -10.287, "PBEsol": -10.85, "RPBE": -9.603}, "adsorption energy in the rearranged structure": {"r²SCAN+rVV10": -10.761}}, "not_found": ["The barrier for hopping in the easiest direction isn't given, as the searches disagree on the route. r²SCAN+rVV10's has its top at 4.30 eV, and at 4.10 in RPBE, whose own search found another at 2.37. Which of them is right wasn't settled."], "agreement_between_methods": ["The adsorption energy spans 1.247 eV among these 3 methods, or 12% of their mean size.", "They agree on the sign of each energy that more than one of them gives."], "sites_and_saddles_in_r²SCAN+rVV10": {"lowest site": {"nearest_neighbours_A": "3 N at 1.83, 1 Cu at 2.51", "height_over_the_clean_slab's_outermost_atom_A": 1.16, "most_displaced_atom_of_the_slab": "N, by 1.31 Å, with its neighbours 1 W at 1.83 Å", "adatom's_Bader_charge_e": 1.94, "adatom's_Hirshfeld_moment_muB": 0.49, "cell's_moment_muB": 0.35, "change_in_the_work_function_eV": -1.31, "atoms_around_the_adatom_A": "W 0.00 0.00 0.00; N 0.00 1.67 -0.74; N 1.45 -0.84 -0.74; N -1.45 -0.84 -0.74; Cu 0.00 0.00 -2.51; Cu -1.25 2.23 -2.12; Cu 1.25 2.23 -2.12; Cu 1.31 -2.20 -2.12; Cu 2.55 -0.04 -2.12; Cu -2.56 -0.04 -2.12; Cu -1.31 -2.20 -2.12"}, "saddle of the hop, whose barrier isn't given": {"energy_over_the_lowest_site_eV": 4.299, "nearest_neighbours_A": "1 N at 1.72, 1 Cu at 2.41", "height_over_the_clean_slab's_outermost_atom_A": 0.9, "most_displaced_atom_of_the_slab": "N, by 0.89 Å", "adatom's_Bader_charge_e": 0.99, "adatom's_Hirshfeld_moment_muB": 1.63, "cell's_moment_muB": 1.92, "change_in_the_work_function_eV": -1.01, "adatom's_rough_share_of_the_motion_along_the_path": 0.39, "atoms_around_the_adatom_A": "W 0.00 0.00 0.00; N 0.74 -1.53 -0.26; Cu 0.86 0.61 -2.17; Cu -0.51 -1.67 -1.95; Cu -1.69 0.49 -1.95; Cu 2.00 -1.65 -1.81; Cu -0.42 2.65 -1.84; Cu 2.02 2.69 -1.87; Cu -2.97 -1.67 -1.88; Cu 3.30 0.52 -1.99; N -1.74 3.42 -0.84; Cu -0.48 -0.20 -4.05"}, "other site 1": {"energy_over_the_lowest_site_eV": 1.45, "nearest_neighbours_A": "2 N at 1.79, 2 Cu at 2.59, 1 Cu at 2.65, 1 Cu at 2.68", "height_over_the_clean_slab's_outermost_atom_A": 1.0, "most_displaced_atom_of_the_slab": "N, by 1.28 Å, with its neighbours 1 W at 1.79 Å", "adatom's_Bader_charge_e": 1.41, "adatom's_Hirshfeld_moment_muB": 0.66, "cell's_moment_muB": 0.68, "change_in_the_work_function_eV": -1.07, "atoms_around_the_adatom_A": "W 0.00 0.00 0.00; N 1.45 0.86 -0.62; N -1.45 0.86 -0.62; Cu 1.34 -0.50 -2.15; Cu -1.34 -0.50 -2.15; Cu 0.00 -2.35 -1.22; Cu 0.00 1.79 -1.99; Cu 2.53 1.74 -1.96; Cu -2.53 1.74 -1.95; Cu 2.50 -2.63 -2.09; Cu -2.50 -2.63 -2.09"}, "rearranged structure": {"energy_over_the_lowest_site_eV": -0.474, "nearest_neighbours_A": "3 N at 1.83, 3 Cu at 2.62", "height_over_the_clean_slab's_outermost_atom_A": 1.1, "most_displaced_atom_of_the_slab": "N, by 2.56 Å, with its neighbours 1 W at 1.83, 1 Cu at 1.87 Å", "adatom's_Bader_charge_e": 1.84, "adatom's_Hirshfeld_moment_muB": 0.76, "cell's_moment_muB": 0.83, "change_in_the_work_function_eV": -0.99, "atoms_around_the_adatom_A": "W 0.00 0.00 0.00; N -1.46 -0.84 -0.72; N 0.00 1.68 -0.72; N 1.46 -0.84 -0.72; Cu 0.00 -1.61 -2.07; Cu -1.39 0.80 -2.07; Cu 1.39 0.80 -2.07; Cu 0.00 2.95 -2.10; Cu -2.56 -1.48 -2.10; Cu 2.56 -1.48 -2.10; Cu 0.00 0.00 -4.15"}}, "in_the_other_searches": {"RPBE": {"lowest site": {"nearest_neighbours_A": "3 N at 1.84, 1 Cu at 2.57", "size_of_the_adatom's_moment_muB": 0.2}, "saddle of the easiest hop": {"nearest_neighbours_A": "1 N at 1.78, 1 N at 1.79", "size_of_the_adatom's_moment_muB": 0.25}}}, "clean_surface": {"work_function_eV": {"r²SCAN+rVV10": 5.97, "PBEsol": 5.91, "RPBE": 5.65}, "top_layer's_d_band_centre_from_the_Fermi_level_eV": {"r²SCAN+rVV10": {"Cu": -2.98}}}, "free_atom": {"moment_muB": {"r²SCAN+rVV10": 6.0, "PBEsol": 6.0, "RPBE": 6.0}, "note": "Each is that method's lowest state, while the real atom has 4 unpaired electrons (by ASE's table)."}, "notes_on_the_results": {"doubts": ["The search met a structure in which the atom has gone beneath the surface, or displaced or reacted with its atoms, and which is 0.47 eV lower in r²SCAN+rVV10 and 0.26 eV lower in RPBE. So any barriers are those of a metastable adatom, and the barrier to that structure, which wasn't calculated, may be lower.", "In r²SCAN+rVV10 and RPBE a path between sites that is lower than the hop leads down into a rearranged structure, on the corrected potential. It wasn't counted as a hop, so the atom may well sink or react before it hops, and no rates are given."]}, "run_times": ["r²SCAN+rVV10 relaxation of a bulk metal in the DFT code (1 atoms): 8 s on 8 vCPUs (AMD EPYC).", "r²SCAN+rVV10 relaxation of a clean slab (68 atoms): 504 s on 16 vCPUs (AMD EPYC).", "search for sites and paths on the learned potential PET-MAD-S v1.6.0 (69 atoms): 249 s on 8 vCPUs (AMD EPYC).", "r²SCAN+rVV10 single points that steer the search in the DFT code, 16 runs (69 atoms): 127 to 569 s each on 16 vCPUs (AMD EPYC, AMD EPYC 9755, Intel Xeon, Intel Xeon 6975P-C).", "search for sites and paths on the learned potential PET-MAD-S v1.6.0, corrected to the DFT points so far, 7 runs (69 atoms): 520 to 2,902 s each on 8 vCPUs (AMD EPYC, Intel Xeon).", "r²SCAN+rVV10 points that settle a minimum, and its search for lower states, in the DFT code, 4 runs (69 atoms): 402 to 1,356 s each on 16 vCPUs (AMD EPYC).", "r²SCAN+rVV10 points that settle a saddle, and its search for lower states, in the DFT code, 9 runs (69 atoms): 625 to 1,796 s each on 16 vCPUs (AMD EPYC, Intel Xeon).", "search for sites and paths on the learned potential PET-MAD-S v1.6.0, corrected to the DFT points so far (69 atoms): 753 s on 16 vCPUs (AMD EPYC).", "r²SCAN+rVV10 single point of a clean slab, with the search for lower states, in the DFT code (68 atoms): 404 s on 16 vCPUs (AMD EPYC).", "r²SCAN+rVV10 states of a free atom in the DFT code (1 atoms): 32 s on 8 vCPUs (AMD EPYC).", "PBEsol relaxation of a bulk metal in the DFT code (1 atoms): 7 s on 8 vCPUs (AMD EPYC).", "PBEsol relaxation of a clean slab, 2 runs (68 atoms): 18 to 267 s each on 16 vCPUs (AMD EPYC).", "PBEsol single point of a clean slab, with the search for lower states, in the DFT code (68 atoms): 229 s on 16 vCPUs (AMD EPYC).", "PBEsol states of a free atom in the DFT code (1 atoms): 14 s on 8 vCPUs (AMD EPYC).", "PBEsol points that settle a minimum, and its search for lower states, in the DFT code (69 atoms): 562 s on 16 vCPUs (AMD EPYC).", "PBEsol points that settle a saddle, and its search for lower states, in the DFT code, 3 runs (69 atoms): 669 to 1,176 s each on 16 vCPUs (Intel Xeon).", "RPBE relaxation of a bulk metal in the DFT code (1 atoms): 6 s on 8 vCPUs (AMD EPYC).", "RPBE relaxation of a clean slab, 2 runs (68 atoms): 33 to 232 s each on 16 vCPUs (AMD EPYC).", "RPBE single point of a clean slab, with the search for lower states, in the DFT code (68 atoms): 270 s on 16 vCPUs (AMD EPYC).", "RPBE states of a free atom in the DFT code (1 atoms): 16 s on 8 vCPUs (AMD EPYC).", "RPBE points that settle a minimum, and its search for lower states, in the DFT code, 3 runs (69 atoms): 486 to 1,248 s each on 16 vCPUs (AMD EPYC, Intel Xeon).", "RPBE points that settle a saddle, and its search for lower states, in the DFT code, 4 runs (69 atoms): 462 to 2,436 s each on 16 vCPUs (AMD EPYC, Intel Xeon).", "search for sites and paths on the learned potential PET-OMat-S v1.0.0, corrected to the DFT points so far, 2 runs (69 atoms): 216 to 1,122 s each on 8 vCPUs (AMD EPYC).", "RPBE single points that steer the search in the DFT code, 2 runs (69 atoms): 256 to 481 s each on 16 vCPUs (AMD EPYC, Intel Xeon).", "search for sites and paths on the learned potential PET-OMat-S v1.0.0, corrected to the DFT points so far (69 atoms): 109 s on 16 vCPUs (AMD EPYC)."]}